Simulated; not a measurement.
{"formula": "AlRuF6", "space_group": "R-3", "property": "dielectric response", "method": {"name": "r²SCAN finite displacements for the vibrations and the Born charges, by forces and Berry phases, and HSE06 perturbation theory for the electronic permittivity, at 0 K, in its magnetic order", "program": "dft", "known_error": "In our tests of this method on magnetic insulators in which HSE06 gave a value, most of them with a U, the electronic permittivity was typically 5% from the measured one (12 crystals, whose mean errors reached 10%), and the static one typically 7% (15, many measured at room temperature, whose mean errors reached 21%), but no tested crystal had a moment on a 4d or 5d metal."}, "notes": ["Perturbation theory here doesn't take r²SCAN with spin, so the electronic permittivity is HSE06's, on the same structure.", "The indices and the reflectance, at normal incidence, hold well below the gap and above the vibrations, and the polarisability is by Clausius and Mossotti's relation. A single permittivity is a mean over directions, and the single index and the reflectance follow from the mean electronic permittivity. The principal indices are listed lowest first, and the birefringence is their spread.", "Tensors have x along a and y in the plane of a and b, and a Born tensor is that of the atom at its site's listed position, with a row for each direction of the field.", "The listed frequencies are harmonic, at Γ and transverse, with each degenerate set given once. Stability away from Γ wasn't calculated.", "The remaining notes are on the crystal's structure and ground state.", "r²SCAN can choose the wrong magnetic order, or give one to a crystal that really has none."], "caution": "Some of these results are doubtful; see the notes after them.", "values": {"static_permittivity": 4.96, "electronic_permittivity": 2.42, "ionic_permittivity": 2.54, "refractive_index": 1.56, "principal_refractive_indices": [1.553, 1.553, 1.561], "birefringence": 0.008, "reflectance_below_the_gap": 0.047, "electronic_polarisability_Å3_per_formula_unit": 7.01, "static_permittivity_tensor": [[4.77, 0, 0], [0, 4.77, 0], [0, 0, 5.35]], "electronic_permittivity_tensor": [[2.41, 0, 0], [0, 2.41, 0], [0, 0, 2.44]], "born_charges_e": [{"site": "Al", "mean": 3.44, "tensor": [[3.33, 0.7, 0], [-0.7, 3.33, 0], [0, 0, 3.65]]}, {"site": "Ru", "mean": 3.08, "tensor": [[3.06, -0.09, 0], [0.09, 3.06, 0], [0, 0, 3.13]]}, {"site": "F", "mean": -1.09, "tensor": [[-1.38, -0.41, 0.64], [-0.21, -0.75, 0.25], [0.62, 0.33, -1.13]]}], "infrared_active_frequencies_cm-1": [217, 245, 309, 321, 467, 478, 570, 579], "permittivity_that_each_adds": [0.17, 0.17, 0.35, 0.29, 0.0, 0.26, 0.51, 0.79], "other_optical_frequencies_cm-1": [156, 255, 310, 333, 421, 659], "highest_polar_longitudinal_frequency_cm-1": 745}, "structure": {"cell": {"a": 4.91, "c": 13.132}, "sites": [["Al", "3a", 0, 0, 0], ["Ru", "3b", 0, 0, 0.5], ["F", "18f", 0.0201, 0.3787, 0.7456]], "relaxed_in": "r²SCAN", "starting_structure": "a calculated one from the Alexandria database"}, "ground_state": {"method": "r²SCAN", "program": "dft", "energy_above_hull_meV_per_atom": 43, "magnetic_order": "ferromagnetic", "kind_of_order_is_decided_in_this_method": false}, "notes_on_the_results": {"notes": ["Of the 2.54 that the ions add to the mean permittivity, 0.79 comes from the vibration at 579 cm⁻¹ (kinetic energy 75% F and 21% Al), 0.51 from that at 570 cm⁻¹ (69% F and 29% Al) and 0.35 from that at 309 cm⁻¹ (50% F, 30% Ru and 19% Al). The lowest vibration that adds 0.1 or more is at 217 cm⁻¹ (94% F), and adds 0.17. The polar vibrations' mean frequency, weighted by what each adds and taken over inverse squares, is 376 cm⁻¹.", "The lowest optical vibration's kinetic energy is 100% F, and the highest one's 100% F.", "Where the gap without exact exchange is narrow or closed, as it is here, HSE06's electronic permittivity can be far off.", "The structure's symmetry forbids piezoelectricity.", "For comparison, the crystal was relaxed again and calculated wholly in PBEsol, with a U of 3.5 eV on Ru. Its volume there is 1.6% larger. Its gap on the k-mesh is then 2.40 eV. That gives a mean electronic permittivity of 2.61 and a static one of 5.13, with the lowest vibration at 143 cm⁻¹. That relaxation, and any run in PBEsol with phonons or Berry phases, count in this record's times, but not in its values.", "The remaining notes are on the crystal's structure and ground state.", "The magnetic order is undecided, since the lowest states are too close to rank with confidence.", "Without a U, the gap in r²SCAN of a compound with moments on an open d shell can be several times too narrow.", "The ground state leaves out spin–orbit coupling, which is strong on Ru, and can change or remove the moments, and with them the order and any gap."]}, "run_times": {"this_property": ["r²SCAN finite-difference Γ-point phonons with their ground state (8 atoms, 320 k-points, spin-polarised): 2.0 min on 16 vCPUs (Intel Xeon).", "r²SCAN single point with Berry-phase polarisation (8 atoms, 8×8×8 k-mesh, spin-polarised): 16 s on 4 vCPUs (Intel Xeon).", "r²SCAN single point with Berry-phase polarisation, 8 runs (8 atoms, 8×8×8 k-mesh, spin-polarised): 17 to 45 s each on 16 vCPUs, summing to 4.0 min.", "HSE06 single point (8 atoms, 98 k-points, spin-polarised): 8 s on 16 vCPUs (AMD EPYC).", "HSE06 DFPT permittivity and Born charges with their ground state (8 atoms, 98 k-points, further k-points of its own for the field's response, spin-polarised): 2.0 min on 16 vCPUs (Intel Xeon).", "PBEsol+U single point, 5 runs (8 atoms, spin-polarised): from 5 s (4×4×4 k-mesh, light settings) to 13 s (100 k-points) on 4 vCPUs (Intel Xeon), summing to 41 s.", "PBEsol+U search for the lowest filling of the orbitals, 2 runs (8 atoms, 3×3×3 k-mesh, spin-polarised, light settings): 3 to 29 s each on 4 vCPUs (Intel Xeon).", "PBEsol+U relaxation (8 atoms, 100 k-points, spin-polarised, 6 steps): 9 s on 4 vCPUs (Intel Xeon).", "PBEsol+U single point with band energies, 2 runs (8 atoms, 432 k-points, spin-polarised): 10 s (bands at 19 k-points) and 19 s (bands at 147 k-points) on 4 vCPUs (Intel Xeon).", "PBEsol+U DFPT Γ-point phonons, permittivity and Born charges with their ground state (8 atoms, 196 k-points, further k-points of its own for the field's response, spin-polarised): 53 s on 16 vCPUs (Intel Xeon).", "Together these used 2.6 vCPU-hours."]}}